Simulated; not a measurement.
{"series": "Ta adatoms on Ti(0001), under strain", "what_changes": "the biaxial strain", "about": "These values are gathered from the members' own records, and the series may have further members that aren't given here. A pair of members is compared in the methods that have both. The methods disagree on it if two put it in opposite orders, each by more than any stated margin, and it's otherwise too close to tell if one is within that margin. Signs are counted likewise. A percentage is null where the mean size is within the margin. Agreement between methods doesn't show that they're right.", "quantities": [{"quantity": "barrier for hopping, in the easiest direction, in eV", "methods_and_checks": [{"for": ["3% of biaxial compression", "1.5% of biaxial compression", "1.5% of biaxial tension", "3% of biaxial tension"], "about": "Plane-wave PAW in the DFT code. Sites and paths were searched on a learned potential that was corrected to each member's first method, and were converged in every semilocal one, while any hybrid's values are single points. A barrier for hopping is the highest saddle on the lowest route that was found from the adatom's lowest site to a copy of it, less that site's energy. On flat faces, mostly of metals, r²SCAN+rVV10's barriers have a median error of 26% against 87 measurements, which misses our mark of 20%. No strained, capped, alloyed or partly covered metal was among them."}, {"for": ["no strain"], "about": "Plane-wave PAW in the DFT code. Sites and paths were searched on a learned potential that was corrected to each member's first method, and were converged in every semilocal one, while any hybrid's values are single points. A barrier for hopping is the highest saddle on the lowest route that was found from the adatom's lowest site to a copy of it, less that site's energy. On flat faces, mostly of metals, r²SCAN+rVV10's barriers have a median error of 26% against 87 measurements, which misses our mark of 20%."}], "members": [{"member": "3% of biaxial compression", "note": "Its own record lists a doubt.", "PBEsol": 0.125, "r²SCAN+rVV10": 0.004, "RPBE": 0.055}, {"member": "1.5% of biaxial compression", "note": "Its own record lists a doubt.", "PBEsol": 0.064, "r²SCAN+rVV10": 0.022}, {"member": "no strain", "note": "Its own record lists a doubt.", "PBEsol": 0.064, "r²SCAN+rVV10": 0.024, "RPBE": 0.052}, {"member": "1.5% of biaxial tension", "PBEsol": 0.068, "r²SCAN+rVV10": 0.036, "RPBE": 0.067}, {"member": "3% of biaxial tension", "note": "Its own record lists a doubt.", "PBEsol": 0.083, "r²SCAN+rVV10": 0.043, "RPBE": 0.071}], "agreement": {"margin": 0.02, "all methods": {"on_each_member's_sign": {"agree": 4, "disagree": 0, "too_close_to_tell": 1}, "on_each_pair's_order": {"agree": 0, "disagree": 2, "too_close_to_tell": 8}}, "r²SCAN+rVV10 against PBEsol": {"on_each_member's_sign": {"agree": 4, "disagree": 0, "too_close_to_tell": 1}, "on_each_pair's_order": {"agree": 0, "disagree": 2, "too_close_to_tell": 8}, "mean_difference": -0.055, "mean_absolute_difference_as_percent_of_the_mean_size": 68.1, "mean_absolute_difference_in_changes_between_members_as_percent_of_their_mean_size": 127.7}, "RPBE against PBEsol": {"on_each_member's_sign": {"agree": 4, "disagree": 0}, "on_each_pair's_order": {"agree": 0, "disagree": 0, "too_close_to_tell": 6}, "mean_difference": -0.0238, "mean_absolute_difference_as_percent_of_the_mean_size": 27.9, "mean_absolute_difference_in_changes_between_members_as_percent_of_their_mean_size": 104.5}}}, {"quantity": "adsorption energy, in eV", "methods_and_checks": ["Plane-wave PAW in the DFT code. Sites and paths were searched on a learned potential that was corrected to each member's first method, and were converged in every semilocal one, while any hybrid's values are single points. An adsorption energy is from the clean slab and the free atom, and is negative where the atom binds. Against 26 measured adsorption energies of metal atoms, nearly all on metals, r²SCAN+rVV10's median error is 26% (0.53 eV; always guessing the measured median gives 15%), and it binds too strongly in 21. That misses our mark of 10%."], "members": [{"member": "3% of biaxial compression", "note": "Its own record lists a doubt.", "PBEsol": -7.171, "r²SCAN+rVV10": -6.255, "RPBE": -5.708}, {"member": "1.5% of biaxial compression", "note": "Its own record lists a doubt.", "PBEsol": -6.972, "r²SCAN+rVV10": -6.124, "RPBE": -5.606}, {"member": "no strain", "note": "Its own record lists a doubt.", "PBEsol": -6.865, "r²SCAN+rVV10": -6.001, "RPBE": -5.524}, {"member": "1.5% of biaxial tension", "PBEsol": -6.798, "r²SCAN+rVV10": -5.912, "RPBE": -5.471}, {"member": "3% of biaxial tension", "note": "Its own record lists a doubt.", "PBEsol": -6.762, "r²SCAN+rVV10": -5.842, "RPBE": -5.427}], "agreement": {"margin": 0.02, "all methods": {"on_each_member's_sign": {"agree": 5, "disagree": 0}, "on_each_pair's_order": {"agree": 10, "disagree": 0}}, "r²SCAN+rVV10 against PBEsol": {"on_each_member's_sign": {"agree": 5, "disagree": 0}, "on_each_pair's_order": {"agree": 10, "disagree": 0}, "mean_difference": 0.887, "mean_absolute_difference_as_percent_of_the_mean_size": 12.8, "mean_absolute_difference_in_changes_between_members_as_percent_of_their_mean_size": 19.8}, "RPBE against PBEsol": {"on_each_member's_sign": {"agree": 5, "disagree": 0}, "on_each_pair's_order": {"agree": 10, "disagree": 0}, "mean_difference": 1.37, "mean_absolute_difference_as_percent_of_the_mean_size": 19.8, "mean_absolute_difference_in_changes_between_members_as_percent_of_their_mean_size": 30.5}}}, {"quantity": "barrier for exchange with a surface atom, in eV", "methods_and_checks": ["Plane-wave PAW in the DFT code. Sites and paths were searched on a learned potential that was corrected to each member's first method, and were converged in every semilocal one, while any hybrid's values are single points. In an exchange the adatom takes a surface atom's place, and that atom becomes the adatom. On flat faces, mostly of metals, r²SCAN+rVV10's barriers have a median error of 26% against 87 measurements, which misses our mark of 20%. No strained, capped, alloyed or partly covered metal was among them."], "members": [{"member": "1.5% of biaxial tension", "PBEsol": 0.541}, {"member": "3% of biaxial tension", "note": "Its own record lists a doubt.", "PBEsol": 0.31}]}]}